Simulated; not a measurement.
{"formula": "CoRu2Ga3", "space_group": "P4/mmm", "property": "orbital make-up of the electronic states", "method": {"name": "r²SCAN, with Löwdin's projections of the states", "program": "our DFT code", "known_error": "In our tests on 61 crystals, our DFT code and VASP agreed within 0.05 eV on a centre and 1 point on a share nine times in ten, but another choice of orbitals often changes a share by 10 to 60% of itself, and typically moves a centre by 0.1 eV, or by 0.3 for an early metal's d and 0.7 for a metal's p."}, "notes": ["Our DFT code projects the states on free atoms' orbitals, made orthogonal by Löwdin's method, and our own script averages over energy, so counts and shares are approximate.", "A shell's centre is the mean energy of the middle 80% of its filled states, over all its element's atoms, and its marks are the means around their 10% and 90% points. Its count includes its share of the bonds, so a formally empty shell has one too.", "Energies are from the Fermi level, and states are counted down to −12 eV, or −17 for Ga 4s and Ga 4p. A shell may have gaps between its marks, so its centre is a mean and needn't be a level. Weight in a distant band can pull a mark far out, and the centre too.", "Densities of states are of both spins, and are converged to about 5%, except beside narrow peaks and in dips. Those at the Fermi level are averaged over about 0.1 eV, so beside a steep edge they take in its tail.", "The rest of the states lies in shells that aren't named, such as most elements' outer s, or in no orbital, as between the atoms. Most metals' empty p shells aren't projected on, so their neighbours' counts and shares take in part of that weight.", "The remaining notes are on the crystal's structure and ground state.", "r²SCAN puts the magnetic metals Cr, Fe and Co too low in energy beside many of their compounds, so one that has been made can seem unstable, most of all where that element is among its competing phases.", "r²SCAN can give a metal moments that are too large, or that the real one lacks, and can choose the wrong order."], "caution": "The crystal's structure or ground state is in some doubt; see the notes after the results.", "structure": {"cell": {"a": 2.967, "c": 8.819}, "sites": [["Co", "1a", 0, 0, 0], ["Ru", "2g", 0, 0, 0.326], ["Ga", "1d", 0.5, 0.5, 0.5], ["Ga", "2h", 0.5, 0.5, 0.1581]], "relaxed_in": "r²SCAN", "starting_structure": "a calculated one from the Alexandria database"}, "values": {"filled_shells": {"Co 3d": {"electrons_per_atom": 8.0, "centre_eV": -1.66, "lower_mark_eV": -3.6, "upper_mark_eV": -0.5}, "Ru 4d": {"electrons_per_atom": 7.5, "centre_eV": -2.09, "lower_mark_eV": -5.1, "upper_mark_eV": -0.4}, "Ga 4s": {"electrons_per_atom": 1.0, "centre_eV": -7.54, "lower_mark_eV": -10.0, "upper_mark_eV": -4.6}, "Ga 4p": {"electrons_per_atom": 2.1, "centre_eV": -4.16, "lower_mark_eV": -8.4, "upper_mark_eV": -1.3}}, "states_at_the_fermi_level_per_eV_per_atom": 0.62, "mean_states_per_eV_per_atom_in_ranges_from_the_fermi_level": {"−1.5 to 0 eV": 1.26, "−0.3 to 0 eV": 0.89, "0 to 0.3 eV": 0.42, "0 to 1.5 eV": 0.32}, "shares_at_the_fermi_level_percent": {"Ru 4d": 70, "Co 3d": 17, "Ga 4p": 9, "Ga 4s": 1, "the rest": 3}, "states_at_the_fermi_level_per_eV_per_atom_of_its_element": {"Co 3d": 0.64, "Ru 4d": 1.29, "Ga 4s": 0.008, "Ga 4p": 0.11}}, "ground_state": {"method": "r²SCAN", "program": "our DFT code", "energy_above_hull_meV_per_atom": 54, "magnetic_order": "antiferromagnetic"}, "notes_on_the_results": {"notes": ["Within 1.5 eV of the Fermi level the density of states, per eV and atom and averaged over about 0.1 eV, is highest (1.49) at −0.60 eV. It stays above half of that from −2.12 to −0.03 eV, which reaches beyond those 1.5 eV. Within 1.5 eV of the Fermi level it is lowest (0.26) at +0.80 eV.", "The remaining notes are on the crystal's structure and ground state.", "In its magnetic order, a distortion strains the crystal by up to 0.6%, which is averaged out in the structure that is given."]}, "run_times": {"this_property": ["Our DFT code, r²SCAN single point with density of states (12 atoms, 588 k-points, 3,168-point k-mesh for the density of states, spin-polarised): 2.0 min on 16 vCPUs (AMD EPYC)."]}}